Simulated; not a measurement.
{"formula": "Mn2O(BO3)", "space_group": "P2_1/c", "property": "effective masses", "method": {"name": "r²SCAN+U without spin–orbit coupling or phonons, as the bare bands' conductivity masses, averaged over each edge's carriers at 300 K", "program": "The DFT code and BoltzTraP2 26.3.1"}, "notes": ["A carrier's mass is the harmonic mean over directions.", "The distance to the next band is the least at one k-point, among the states within 0.1 eV of the edge.", "The moments are held in their order, which a real crystal may have lost at 300 K. Another order, even of nearly the same energy, can halve or double a heavy mass.", "Values are capped at 50 mₑ. A heavier mass is only rough, and the interpolation's noise can make it far too light.", "These masses can depend strongly on the U, and with the same U two codes differed by a quarter in one of our tests. Real carriers in such a crystal may hop as small polarons, which are left out.", "Coordinates of k are in the reciprocal axes of the conventional cell.", "The remaining notes are on the crystal's structure and ground state.", "In our tests on oxides, the gap in r²SCAN with a U missed measured ones by 0.5 eV on average, and was about as often too wide as too narrow.", "r²SCAN+U can choose the wrong magnetic order, or give one to a crystal that really has none."], "caution": "Some of these results are doubtful; see the notes after them.", "values": {"electron_mass_mₑ": 13, "electron_masses_by_direction_mₑ": {"at 6° from the normal to the ab plane": 6.9, "at 6° from a": 16, "along b": 34}, "electron_density_of_states_mass_mₑ": 13, "effective_density_of_conduction_states_at_300_K_per_cm3": 1.1e+21, "conduction_bottom_at": "near k = (0, 0.5, 0.17)", "distance_to_the_next_conduction_band_of_its_spin_eV": 0.0, "hole_mass_mₑ": 7.5, "hole_masses_by_direction_mₑ": {"at 17° from a": 3.8, "at 17° from the normal to the ab plane": 7.8, "along b": "over 50"}, "hole_density_of_states_mass_mₑ": 10, "effective_density_of_valence_states_at_300_K_per_cm3": 7.9e+20, "valence_top_at": "near k = (0, 0.5, 0.17)", "distance_to_the_next_valence_band_of_its_spin_eV": 0.0}, "structure": {"cell": {"a": 3.262, "b": 9.521, "c": 9.802, "beta": 108.49}, "sites": [["Mn", "4e", 0.104, 0.0976, 0.3256], ["Mn", "4e", 0.2796, 0.6161, 0.56], ["B", "4e", 0.4397, 0.1714, 0.6355], ["O", "4e", 0.1052, 0.5115, 0.3869], ["O", "4e", 0.3665, 0.2459, 0.5083], ["O", "4e", 0.3548, 0.0322, 0.6288], ["O", "4e", 0.4081, 0.739, 0.7324]], "relaxed_in": "r²SCAN+U (U = 1.7 eV on Mn)", "starting_structure": "a calculated one from the Materials Project"}, "ground_state": {"method": "r²SCAN+U", "program": "dft", "energy_above_hull_meV_per_atom": 0, "magnetic_order": "antiferromagnetic"}, "notes_on_the_results": {"notes": ["Holes, whose edge lies at a point near k = (0, 0.5, 0.17): 3.75 mₑ at 17° from a, 7.81 at 17° from the normal to the ab plane and 310 along b, with a harmonic mean of 7.53. Their density-of-states mass, with all bands and valleys, is 10.0 mₑ. At the edge's own wavevector, the next band of its spin lies 0.10 eV lower. Among the states within 0.1 eV of the edge, that vertical distance falls to zero.", "The gap of these bands, 1.33 eV, is well under HSE06's, 2.51, but HSE06 can overstate the gaps of such compounds, so either may be the nearer."], "on_the_method": {"known_error": "We have no test on magnets or on bands as narrow as its electrons' and holes', whose masses depend strongly on the functional and the U, and whose real carriers often hop as small polarons."}}, "run_times": {"this_property": ["r²SCAN+U single point with band energies, 6 runs (28 atoms, 144 k-points, spin-polarised): from 84 s (bands at 2 k-points) to 5.1 min (bands at 320 k-points) on 16 vCPUs (AMD EPYC), summing to 19 min.", "BoltzTraP2, band interpolation and Boltzmann transport (28 atoms, 12 bands, 587 irreducible k-points): 8 s on 4 vCPUs (AMD EPYC).", "Together these used 5.1 vCPU-hours."]}}